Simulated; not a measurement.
{"series": "Capture at the levels of Pt_Si in SiGe, ordered as zinc blende (the real alloy is random)", "what_changes": "the charge", "about": "These values are gathered from the members' own records, and the series may have further members that aren't given here. A pair of members is compared in the methods that have both. The methods disagree on it if two put it in opposite orders, each by more than any stated margin, and it's otherwise too close to tell if one is within that margin. Signs are counted likewise. A percentage is null where the mean size is within the margin. Agreement between methods doesn't show that they're right.", "quantities": [{"quantity": "the level above the valence band, in eV", "methods_and_checks": ["DFT, in supercells of 120 to 224 sites, with the screened hybrid HSE06, r²SCAN with 1/ε∞ of exact exchange (DD-r²SCAN), the middle-range hybrid HISS and plain r²SCAN. Each has its own band edges and its own curves, along the line between the two charges' minima. A small v is a vacancy. HSE06's levels passed their lab check, missing 55 measured ones, mostly in Si, Ge and GaN, by 0.13 eV on average (10% of the gap), while HISS's and r²SCAN's failed it. HSE06's differences within a host missed by 0.14 eV, nearly their own mean size, its only three in oxides were about 0.4 eV too shallow, and no gate oxide or silicon nitride was checked."], "members": [{"member": "(+1/0)", "note": "Its own record has further notes. The search for starts, in HSE06 or r²SCAN, met a state well under its own lowest Pt_Si(0), at this charge or another, in which the host had rearranged further or another defect had formed. That state wasn't taken as a start.", "HSE06": 0.34, "DD-r²SCAN": 0.32, "HISS": 0.42, "r²SCAN": 0.23}, {"member": "(0/-1)", "note": "Its own record has further notes. The search for starts, in HSE06 or r²SCAN, met a state well under its own lowest Pt_Si(0), at this charge or another, in which the host had rearranged further or another defect had formed. That state wasn't taken as a start. The search for starts, in HSE06 or r²SCAN, met a state well under its own lowest Pt_Si(-1), at this charge or another, in which the host had rearranged further or another defect had formed. That state wasn't taken as a start.", "HSE06": 0.66, "DD-r²SCAN": 0.68, "HISS": 0.81, "r²SCAN": 0.53}, {"member": "(-1/-2)", "note": "Its own record has further notes. It's outside the gap in r²SCAN. The search for starts, in HSE06 or r²SCAN, met a state well under its own lowest Pt_Si(-1), at this charge or another, in which the host had rearranged further or another defect had formed. That state wasn't taken as a start. The search for starts, in HSE06 or r²SCAN, met a state well under its own lowest Pt_Si(-2), at this charge or another, in which the host had rearranged further or another defect had formed. That state wasn't taken as a start.", "HSE06": 1.08, "DD-r²SCAN": 1.08, "HISS": 1.29, "r²SCAN": 0.9}], "agreement": {"margin": 0.03, "all methods": {"on_each_member's_sign": {"agree": 3, "disagree": 0}, "on_each_pair's_order": {"agree": 3, "disagree": 0}}, "DD-r²SCAN against HSE06": {"on_each_member's_sign": {"agree": 3, "disagree": 0}, "on_each_pair's_order": {"agree": 3, "disagree": 0}, "mean_difference": 0.0, "mean_absolute_difference_as_percent_of_the_mean_size": 1.9, "mean_absolute_difference_in_changes_between_members_as_percent_of_their_mean_size": 5.4}, "HISS against HSE06": {"on_each_member's_sign": {"agree": 3, "disagree": 0}, "on_each_pair's_order": {"agree": 3, "disagree": 0}, "mean_difference": 0.147, "mean_absolute_difference_as_percent_of_the_mean_size": 21.2, "mean_absolute_difference_in_changes_between_members_as_percent_of_their_mean_size": 17.6}, "r²SCAN against HSE06": {"on_each_member's_sign": {"agree": 3, "disagree": 0}, "on_each_pair's_order": {"agree": 3, "disagree": 0}, "mean_absolute_difference_as_percent_of_the_mean_size": 20.2, "mean_absolute_difference_in_changes_between_members_as_percent_of_their_mean_size": 9.5}}}, {"quantity": "the mean of the two charges' relaxation energies, in eV", "methods_and_checks": ["DFT, in supercells of 120 to 224 sites, with the screened hybrid HSE06, r²SCAN with 1/ε∞ of exact exchange (DD-r²SCAN), the middle-range hybrid HISS and plain r²SCAN. Each has its own band edges and its own curves, along the line between the two charges' minima. A small v is a vacancy. These missed their lab check: 20 in HSE06, mostly in GaN, were too large by 0.17 eV on average (53% of their mean), as an offset and not a factor, though changes within a host were good to 28%."], "members": [{"member": "(+1/0)", "note": "Its own record has further notes.", "HSE06": 0.11, "DD-r²SCAN": 0.09, "HISS": 0.13, "r²SCAN": 0.05}, {"member": "(0/-1)", "note": "Its own record has further notes.", "HSE06": 0.17, "DD-r²SCAN": 0.13, "HISS": 0.18, "r²SCAN": 0.11}, {"member": "(-1/-2)", "note": "Its own record has further notes.", "DD-r²SCAN": 0.13, "r²SCAN": 0.08}]}, {"quantity": "the classical barrier to capturing an electron, in eV, where the level is in the gap and the curves give one under 2.5", "methods_and_checks": ["DFT, in supercells of 120 to 224 sites, with the screened hybrid HSE06, r²SCAN with 1/ε∞ of exact exchange (DD-r²SCAN), the middle-range hybrid HISS and plain r²SCAN. Each has its own band edges and its own curves, along the line between the two charges' minima. A small v is a vacancy. These missed their lab check: half of 16 in HSE06 were 0.12 to 2.3 eV where the measured activation energy is under 0.09, so a high one doesn't show that the real capture is slow."], "members": [{"member": "(+1/0)", "note": "Its own record has further notes. HSE06's, DD-r²SCAN's and HISS's rest on an extended curve."}, {"member": "(0/-1)", "note": "Its own record has further notes. HSE06's and r²SCAN's rest on an extended curve.", "r²SCAN": 0.02}, {"member": "(-1/-2)", "note": "Its own record has further notes.", "HSE06": 0.03, "DD-r²SCAN": 0.02, "HISS": 0.01}]}, {"quantity": "the classical barrier to capturing a hole, in eV, where the level is in the gap and the curves give one under 2.5", "methods_and_checks": ["DFT, in supercells of 120 to 224 sites, with the screened hybrid HSE06, r²SCAN with 1/ε∞ of exact exchange (DD-r²SCAN), the middle-range hybrid HISS and plain r²SCAN. Each has its own band edges and its own curves, along the line between the two charges' minima. A small v is a vacancy. These missed their lab check: half of 16 in HSE06 were 0.12 to 2.3 eV where the measured activation energy is under 0.09, so a high one doesn't show that the real capture is slow."], "members": [{"member": "(+1/0)", "note": "Its own record has further notes. HSE06's, DD-r²SCAN's and HISS's rest on an extended curve."}, {"member": "(0/-1)", "note": "Its own record has further notes. HSE06's, DD-r²SCAN's, HISS's and r²SCAN's rest on an extended curve."}, {"member": "(-1/-2)", "note": "Its own record has further notes. HSE06's, DD-r²SCAN's and HISS's rest on an extended curve."}]}]}